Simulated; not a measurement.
{"material": "amorphous SiO₂/largely crystalline HfO₂ with an oxide layer of 75% Yb and 25% In", "family": "dipole layers between amorphous silica and largely crystalline hafnia", "design": {"dopant": "Yb", "codopant": "In", "share": 25}, "added_cations_1e14_per_cm2": {"In": 1.81, "Yb": 5.44}, "method": "Learned potentials made this structure. NEP89 quenched the two films, and PET-MAD relaxed them, and then, with every mass set to 25 u, melted the middle of the stack at 5000 K, held it at 3200 K for 4.5 ps, cooled it to 1400 K in 9 ps and then to 100 K, and relaxed it. r²SCAN in VASP at 420 eV (PAW, Γ point, dipole correction) then relaxed it for up to 12 steps, towards 0.12 eV/Å. Atoms tagged 0 stayed where the potentials put them, and those tagged 2 moved as one body. A threshold shift is the vacuum step of a blank, which is the same stack with a layer of HfO₂, less this stack's. The learned potential is poor for open 4f shells, so it melted Lu in place of Yb, and only the DFT relaxation tells the two apart. There Yb is trivalent, with its 4f electrons held in the core, so their levels are left out of the gap. Our DFT code has no PAW file of Eu, Gd or Yb with 4f in the core, so VASP calculated these cells. The undoped ones are our DFT code's.", "check_against_measurements": "This method missed its check: for six elements, differences between mean shifts were 0.32 V off, where 0.25 was allowed and predicting no change gives 0.44. That supports a large change's direction, and not its size. The other quantities are unchecked. No measured shift was compared for In. No measured shift was compared for Yb.", "limits": "There is no silicon channel, gate metal or fixed charge, and the layer was put at the interface by hand. The potentials have no explicit long-range electrostatics. PET-MAD's energies favour large dipoles more than r²SCAN's do, so it probably exaggerates differences between layers. The slab's free faces can set its gap. The melt's height is fixed by an assumed volume for each oxide, which the added thickness mostly repeats.", "note": "This is one small glass. Its step scatters from glass to glass by 0.6 to 1.2 V, depending on the layer, so only the mean of many is a prediction. A state's shares are of its weight inside VASP's PAW spheres, and another division would give other shares.", "zero_of_the_shifts": "The blank only adds HfO₂ to HfO₂, which should shift nothing, yet its vacuum step lies 0.26 ± 0.05 V from that of the stack with no layer, for an unknown cause. So the zero of these shifts is unsure by about that much, and those from the blank were mostly more negative than the measured ones. This layer's mean shift is negative from the blank and positive from the stack with no layer, so the calculation doesn't show which way it moves a threshold.", "threshold_shift_of_all_cells_V": {"mean": -0.165, "standard_error": 0.072, "cells": 125, "mean_from_the_stack_with_no_layer": 0.103}, "r2SCAN": {"vacuum_step_hafnia_less_silica_eV": -1.96, "slab_gap_eV": 3.455, "highest_filled_state_shares": {"O": 0.88, "Si": 0.0, "Hf": 0.01, "Yb": 0.08, "In": 0.02}, "lowest_empty_state_shares": {"O": 0.38, "Si": 0.02, "Hf": 0.15, "Yb": 0.15, "In": 0.31}, "threshold_shift_V": 0.283, "largest_force_left_eV_per_angstrom": 0.276, "dopants": {"In": {"effective_coordination_number": 3.82, "oxygen_bond_angstrom": 2.057, "share_of_its_oxygens_on_Si": 0.29, "share_of_its_oxygens_on_Hf": 0.43}, "Yb": {"effective_coordination_number": 5.31, "oxygen_bond_angstrom": 2.192, "share_of_its_oxygens_on_Si": 0.31, "share_of_its_oxygens_on_Hf": 0.72}}, "Si_O_Si_bridges": 42, "oxygens_on_one_Si": 12, "O_O_bonds": 0}, "structure_from_the_learned_potentials": {"cell_angstrom": [10.5, 10.5, 29.0], "elements": "O O O O Si O O Si Si Si O O Si O O O O Si Si O O O O O Si Si O Si O O O O O Si Si Si O Si Si Si Si O O O O O O Si O O O O O O O O O O Si Si Si O O Si O O Si O O O Si O O O Hf O O Hf O O O Hf O O Hf O Hf Hf O O O O Hf Hf Hf O O O Hf Hf O O O O O O O Hf Hf Hf Hf O O Hf Hf O O O O Hf O O Hf Hf O Hf O Hf O O O Hf O O O O O O Hf O O O O O Yb Yb O O O O Yb O O O In Yb O O Yb In O Yb O O", "tags": "01001011111001110110111010011010100000000111001001101010000100000110111021211212122221222112111221122222221111111222111112112112121212122222121111111111111111111111", "positions_angstrom": [[6.782, 2.084, 7.399], [7.536, 5.8, 13.039], [2.41, 1.189, 8.196], [6.141, 0.869, 5.159], [0.742, 6.372, 11.522], [6.708, 7.78, 6.428], [4.431, 7.966, 11.882], [10.392, 1.196, 11.365], [9.496, 6.303, 9.081], [4.182, 9.408, 12.665], [1.228, 2.812, 14.026], [4.824, 8.987, 5.28], [7.979, 6.825, 6.846], [5.077, 2.435, 11.917], [4.482, 6.246, 9.812], [0.134, 6.871, 10.08], [10.348, 5.186, 8.081], [2.38, 0.467, 9.633], [7.422, 5.826, 11.353], [9.706, 1.882, 7.802], [1.316, 1.193, 10.599], [4.758, 8.855, 14.088], [8.533, 5.554, 10.168], [5.014, 4.557, 7.596], [5.152, 1.055, 11.036], [10.426, 5.354, 6.466], [1.465, 5.712, 6.014], [0.255, 3.665, 12.966], [2.09, 9.405, 9.271], [2.702, 5.34, 8.292], [10.012, 2.641, 11.948], [10.083, 3.88, 5.909], [9.827, 4.442, 14.033], [9.359, 0.531, 8.636], [7.016, 2.098, 5.786], [4.957, 0.007, 5.887], [5.346, 5.989, 5.338], [6.513, 0.741, 8.256], [1.21, 9.049, 7.919], [5.143, 7.518, 5.947], [9.977, 2.309, 6.255], [6.938, 7.355, 11.254], [7.878, 9.394, 13.75], [0.859, 4.79, 11.932], [9.336, 6.486, 5.97], [7.905, 10.429, 8.275], [3.778, 0.612, 10.355], [2.366, 6.455, 7.164], [0.948, 1.643, 5.92], [5.419, 10.343, 12.1], [6.193, 1.13, 9.804], [7.331, 5.355, 7.035], [10.409, 7.104, 12.67], [8.602, 1.874, 5.446], [4.159, 3.692, 9.965], [1.222, 7.476, 7.71], [6.362, 3.542, 5.386], [3.753, 7.246, 6.81], [2.174, 0.802, 6.6], [3.852, 6.558, 11.286], [5.979, 4.816, 6.316], [10.334, 9.829, 8.195], [5.356, 10.391, 7.485], [4.13, 4.898, 8.912], [1.809, 9.721, 6.572], [2.288, 6.822, 11.37], [5.011, 3.957, 11.352], [3.577, 0.885, 5.78], [9.325, 0.755, 10.24], [4.27, 5.202, 12.164], [7.721, 8.146, 16.784], [8.545, 7.534, 8.165], [7.682, 5.553, 22.014], [9.519, 1.61, 20.132], [2.43, 6.672, 22.311], [2.432, 6.947, 20.143], [4.195, 6.97, 18.054], [9.432, 1.42, 22.312], [7.789, 9.459, 17.774], [7.68, 8.079, 21.822], [2.858, 0.038, 16.053], [4.18, 4.088, 23.411], [4.172, 2.832, 21.828], [5.93, 8.044, 23.774], [2.43, 1.423, 22.312], [9.463, 9.432, 19.673], [5.932, 6.67, 22.306], [4.18, 9.337, 23.409], [2.433, 5.238, 23.841], [2.394, 1.58, 20.142], [2.831, 10.182, 12.884], [0.677, 8.078, 21.825], [7.672, 8.294, 19.764], [2.487, 0.295, 18.206], [4.0, 2.915, 19.726], [5.934, 5.236, 23.834], [0.678, 2.829, 21.83], [5.945, 2.023, 20.103], [4.662, 9.517, 15.986], [5.931, 1.421, 22.311], [9.431, 2.793, 23.782], [2.428, 8.045, 23.78], [5.93, 10.485, 23.837], [2.432, 10.487, 23.838], [4.18, 0.306, 22.019], [7.68, 2.829, 21.827], [0.715, 4.245, 17.998], [9.347, 5.466, 18.486], [7.864, 2.884, 19.755], [0.738, 2.925, 19.656], [4.264, 8.228, 19.656], [5.952, 0.411, 16.12], [0.81, 9.057, 14.735], [0.68, 9.334, 23.41], [7.681, 9.333, 23.408], [9.431, 10.483, 23.839], [0.436, 6.888, 18.252], [0.782, 1.493, 18.108], [5.952, 6.93, 20.115], [9.513, 0.391, 18.083], [9.308, 6.892, 20.179], [7.681, 0.304, 22.02], [0.541, 7.899, 16.302], [5.848, 5.678, 17.906], [9.43, 8.042, 23.777], [0.678, 8.289, 19.705], [2.363, 4.118, 19.965], [7.682, 4.087, 23.407], [9.553, 4.107, 19.928], [9.43, 5.236, 23.836], [9.126, 4.9, 16.568], [0.681, 4.085, 23.414], [9.478, 0.485, 16.102], [5.93, 2.796, 23.779], [0.787, 9.369, 17.745], [0.681, 0.302, 22.019], [0.683, 5.551, 22.021], [2.429, 2.796, 23.784], [9.433, 6.67, 22.308], [4.172, 8.081, 21.825], [6.023, 9.49, 19.87], [4.18, 5.555, 22.02], [2.441, 9.422, 19.711], [7.351, 4.563, 18.804], [5.98, 0.56, 18.374], [1.566, 0.535, 14.303], [6.2, 5.27, 16.1], [4.318, 9.535, 17.982], [7.863, 1.628, 18.178], [4.416, 4.381, 18.433], [6.572, 7.792, 13.255], [6.346, 8.124, 15.973], [6.48, 4.514, 11.043], [7.469, 2.57, 14.413], [7.764, 0.717, 14.951], [0.516, 4.349, 15.809], [9.07, 7.817, 15.96], [10.472, 0.229, 12.669], [2.46, 5.623, 18.432], [9.798, 8.873, 13.302], [7.684, 7.015, 18.02], [7.754, 4.505, 14.829], [1.526, 6.188, 16.011], [4.049, 1.609, 18.202]]}, "structure_after_r2SCAN": {"cell_angstrom": [10.5, 10.5, 29.0], "elements": "O O O O Si O O Si Si Si O O Si O O O O Si Si O O O O O Si Si O Si O O O O O Si Si Si O Si Si Si Si O O O O O O Si O O O O O O O O O O Si Si Si O O Si O O Si O O O Si O O O Hf O O Hf O O O Hf O O Hf O Hf Hf O O O O Hf Hf Hf O O O Hf Hf O O O O O O O Hf Hf Hf Hf O O Hf Hf O O O O Hf O O Hf Hf O Hf O Hf O O O Hf O O O O O O Hf O O O O O Yb Yb O O O O Yb O O O In Yb O O Yb In O Yb O O", "tags": "01001011111001110110111010011010100000000111001001101010000100000110111021211212122221222112111221122222221111111222111112112112121212122222121111111111111111111111", "positions_angstrom": [[6.782, 2.084, 7.399], [7.84, 5.667, 12.953], [2.41, 1.189, 8.196], [6.141, 0.869, 5.159], [0.901, 6.286, 11.366], [6.708, 7.78, 6.428], [4.43, 8.079, 11.627], [10.513, 1.142, 11.346], [9.498, 6.302, 9.052], [4.405, 9.394, 12.558], [1.578, 2.759, 13.802], [4.824, 8.987, 5.28], [7.979, 6.825, 6.846], [5.056, 2.437, 11.925], [4.63, 6.231, 9.72], [0.116, 6.893, 10.061], [10.348, 5.186, 8.081], [2.472, 0.434, 9.615], [7.5, 5.705, 11.312], [9.706, 1.882, 7.802], [1.435, 1.162, 10.6], [5.055, 8.685, 13.909], [8.557, 5.483, 10.09], [5.014, 4.557, 7.596], [5.222, 1.075, 11.025], [10.426, 5.354, 6.466], [1.465, 5.712, 6.014], [0.554, 3.61, 12.776], [2.125, 9.386, 9.25], [2.702, 5.34, 8.292], [10.144, 2.593, 11.919], [10.083, 3.88, 5.909], [10.264, 4.45, 13.895], [9.359, 0.531, 8.636], [7.016, 2.098, 5.786], [4.957, 0.007, 5.887], [5.346, 5.989, 5.338], [6.513, 0.741, 8.256], [1.21, 9.049, 7.919], [5.143, 7.518, 5.947], [9.977, 2.309, 6.255], [6.923, 7.203, 11.29], [8.281, 9.276, 13.619], [1.067, 4.682, 11.653], [9.336, 6.486, 5.97], [7.905, 10.429, 8.275], [3.885, 0.539, 10.321], [2.366, 6.455, 7.164], [0.948, 1.643, 5.92], [5.63, 10.372, 12.05], [6.235, 1.221, 9.782], [7.331, 5.355, 7.035], [10.695, 6.935, 12.646], [8.602, 1.874, 5.446], [4.144, 3.707, 9.982], [1.222, 7.476, 7.71], [6.362, 3.542, 5.386], [3.753, 7.246, 6.81], [2.174, 0.802, 6.6], [3.987, 6.607, 11.167], [5.979, 4.816, 6.316], [10.334, 9.829, 8.195], [5.356, 10.391, 7.485], [4.13, 4.898, 8.912], [1.809, 9.721, 6.572], [2.405, 6.766, 11.109], [5.032, 3.959, 11.349], [3.577, 0.885, 5.78], [9.411, 0.714, 10.249], [4.371, 5.278, 12.116], [8.22, 8.023, 16.506], [8.545, 7.534, 8.165], [8.263, 5.373, 21.711], [10.094, 1.427, 19.843], [3.011, 6.492, 22.008], [2.995, 6.772, 19.861], [4.752, 6.804, 17.823], [10.013, 1.241, 22.009], [8.359, 9.36, 17.46], [8.261, 7.9, 21.519], [3.325, 0.004, 15.886], [4.761, 3.909, 23.108], [4.753, 2.652, 21.525], [6.511, 7.865, 23.471], [3.011, 1.244, 22.009], [10.026, 9.263, 19.375], [6.513, 6.491, 22.003], [4.76, 9.158, 23.106], [3.014, 5.058, 23.538], [2.967, 1.404, 19.863], [3.12, 10.239, 12.903], [1.258, 7.899, 21.522], [8.254, 8.154, 19.486], [3.052, 0.149, 17.977], [4.582, 2.737, 19.446], [6.514, 5.057, 23.532], [1.259, 2.65, 21.527], [6.537, 1.849, 19.811], [5.098, 9.508, 15.726], [6.512, 1.241, 22.008], [10.012, 2.614, 23.48], [3.009, 7.866, 23.477], [6.511, 10.305, 23.534], [3.012, 10.307, 23.536], [4.761, 0.126, 21.716], [8.261, 2.649, 21.524], [1.257, 4.081, 17.744], [9.915, 5.307, 18.262], [8.446, 2.717, 19.468], [1.309, 2.76, 19.379], [4.825, 8.073, 19.377], [6.464, 0.318, 15.86], [1.313, 8.897, 14.57], [1.261, 9.154, 23.107], [8.262, 9.154, 23.105], [10.012, 10.304, 23.536], [0.994, 6.72, 18.009], [1.348, 1.328, 17.844], [6.525, 6.754, 19.831], [10.102, 0.233, 17.795], [9.867, 6.731, 19.905], [8.262, 0.124, 21.718], [1.048, 7.699, 16.069], [6.414, 5.551, 17.744], [10.011, 7.862, 23.474], [1.256, 8.123, 19.427], [2.937, 3.923, 19.663], [8.263, 3.907, 23.104], [10.13, 3.918, 19.672], [10.01, 5.056, 23.534], [9.683, 4.852, 16.362], [1.262, 3.906, 23.111], [10.155, 0.41, 15.783], [6.51, 2.617, 23.476], [1.33, 9.192, 17.49], [1.262, 0.123, 21.716], [1.264, 5.371, 21.718], [3.01, 2.616, 23.481], [10.014, 6.49, 22.005], [4.753, 7.901, 21.522], [6.599, 9.31, 19.565], [4.761, 5.375, 21.717], [3.008, 9.237, 19.445], [7.941, 4.414, 18.568], [6.57, 0.402, 18.078], [1.804, 0.49, 14.301], [6.707, 5.245, 15.919], [4.862, 9.376, 17.708], [8.472, 1.481, 17.881], [5.012, 4.219, 18.213], [6.931, 7.679, 13.309], [6.82, 8.055, 15.72], [6.542, 4.403, 11.057], [7.986, 2.487, 14.328], [8.31, 0.608, 14.709], [1.057, 4.233, 15.563], [9.569, 7.697, 15.677], [10.665, 0.197, 12.671], [3.035, 5.446, 18.151], [10.218, 8.753, 13.211], [8.219, 6.912, 17.76], [8.25, 4.428, 14.686], [2.108, 6.04, 15.808], [4.626, 1.433, 17.95]]}, "run_times": ["melt and quench of 2 cells with the learned potential PET-MAD, 64 runs (164 atoms): 4,088 to 6,541 s each on 4 vCPUs (AMD EPYC).", "r²SCAN relaxation in VASP, 127 runs (164 atoms): 902 to 9,894 s each on 16 vCPUs (AMD EPYC, Intel Xeon).", "HSE06 single point in VASP, 4 runs (164 atoms): 1,234 to 2,274 s each on 16 vCPUs (AMD EPYC).", "r²SCAN relaxation in VASP, with no result as it passed its time limit: 24,004 s on 16 vCPUs (AMD EPYC)."]}